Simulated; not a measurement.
{"material": "amorphous Dy₁O₁.₀₉N₀.₂₇ on GaN", "family": "amorphous insulators on GaN and silicon carbide", "design": {"channel": "GaN", "host": "Dy", "guest": null, "share": 0.2, "nitrogen": 0.2}, "what": "band alignment of amorphous Dy₁O₁.₀₉N₀.₂₇ on GaN(0001)", "method": "The line-up is the mean of 10 stacks in r²SCAN, and the insulator's edges are the median of 6 vibrating cells in dielectric-dependent PBE0. All were quenched with the learned potential PET-MAD. The channel's edges are HSE06's, with spin–orbit coupling. The code is our DFT code, but for the channel's lattice and spin–orbit shift and the permittivity, which are VASP's. The interfaces are abrupt, with no interlayer. A stack has a gap if r²SCAN gives it over 0.3 eV at its one k-point. The others are averaged in, and the barriers are unsound if they are the majority. The optical permittivity is from r²SCAN in VASP.", "check_against_measurements": {"summary": "Barriers for holes were compared with 18 photoemission values from three groups, mostly of simple oxides on GaN. A change of insulator within one group's values was 0.63 eV off, against 1.03 eV for predicting no change, but among the metal oxides alone it was hardly better than predicting no change. Barriers for electrons failed the same check (1.6 eV off, no better than no change), and oxynitrides, the interface's own dipole and the other properties are unchecked.", "properties": {"barrier for holes": {"bar": "missed, with an error in a change of 0.63 eV, where 0.5 was allowed and predicting no change gives 1.03", "least_change_taken_as_resolved": "0.65 eV"}}, "failed": {"barrier for electrons": "an error in a change of 1.63 eV, against a bar of 0.50 and 1.60 for predicting no change"}}, "known_limit": "Against 12 measured cases on GaN and SiC, ten of this method's conduction edges were within about 0.8 eV, as often high as low. MgO's was about 3 eV too low, and that of an oxide of Al and Ti 1.5 eV too high. So a change in the barrier for electrons between insulators was no better than predicting none. Where our DFT code holds a lanthanide's 4f shell in the core, it uses pslibrary's PAW files with an added f projector. That projector was set by agreement with VASP, so a repeat in VASP isn't wholly independent.", "caveats": ["The learned potential treated Dy as Y. DFT has Dy with its 4f shell in the core, so the edges leave out any 4f levels.", "By our own rule, a cell is partly crystallised if its cations' strongest Bragg peak is over half a perfect crystal's. Glassy ones have 0.15 to 0.4 of it, and some lie between.", "The hybrid's gaps of these glasses can miss those of real films by about 2 eV either way. Silica's is 9.9 eV against a measured 8.9 (Afanas'ev and Stesmans, 2000), and MgO's barriers on GaN are 2.3 eV for holes and 0.1 for electrons, against a measured 1.2 and 2.8 (Supardan and colleagues, 2019)."], "percent_of_stacks_with_a_gap": 90.0, "channel_gap_ev": 3.154, "values": {"electron_barrier_ev": 1.011, "hole_barrier_ev": -0.439, "insulator_gap_ev": 3.726, "density_g_cm3": 8.187, "optical_permittivity": 4.405}, "standard_errors_of_sampling": {"electron_barrier_ev": 0.106, "hole_barrier_ev": 0.11, "insulator_gap_ev": 0.081, "density_g_cm3": 0.037, "optical_permittivity": 0.038}, "partly_crystallised_but_counted_with_the_rest": {"stacks": "1 of 10", "cells_of_the_glass": "0 of 6"}, "definitions": "The barrier for holes is the channel's valence edge less the insulator's, and that for electrons is the insulator's conduction edge less the channel's. By our own rule, the glass's valence edge passes over one filled level for every 20 anions, which in oxides usually puts it 0.2 to 0.7 eV under the highest, and with nitrogen can put it further. Its conduction edge passes over up to as many empty levels that are spread over fewer than ten atoms.", "run_times": ["r²SCAN and HSE06 on the channel's crystal in our DFT code (4 atoms): 11 s on 16 vCPUs (Intel Xeon).", "melt, quench and vibrations of the glass with PET-MAD, 6 runs (97 atoms): 1,680 to 1,815 s each on 4 vCPUs (AMD EPYC).", "r²SCAN relaxation of the glass in our DFT code, 6 runs (97 atoms): 115 to 648 s each on 16 vCPUs (AMD EPYC, Intel Xeon).", "levels of the glass in our DFT code, once with HSE06 and twice with dielectric-dependent PBE0, 6 runs (97 atoms): 254 to 353 s each on 16 vCPUs (AMD EPYC).", "melt and quench of the insulator on the channel with PET-MAD, 10 runs (280 atoms): 1,324 to 10,022 s each on 16 vCPUs (AMD EPYC, Intel Xeon).", "r²SCAN relaxation of the stack in our DFT code, 10 runs (370 atoms): 465 to 1,111 s each on 16 vCPUs (AMD EPYC, Intel Xeon)."]}